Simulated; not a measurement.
{"material": "amorphous Nd₀.₇Ca₀.₃O₁.₃₅ on GaN", "family": "amorphous insulators on GaN and silicon carbide", "design": {"channel": "GaN", "host": "Nd", "guest": "Ca", "share": 0.3, "nitrogen": 0}, "what": "one cell of amorphous Nd₀.₇Ca₀.₃O₁.₃₅", "formula": "Ca12Nd28O54", "method": "Quenched from the melt with the learned potential PET-MAD, which also gave the vibrations, and relaxed with its cell in r²SCAN (our DFT code). The gap with vibrations is from one snapshot, so its difference from the gap at rest is noisy. A gap is at Γ. It passes over one filled level for every 20 anions, and up to as many empty ones that are spread over fewer than ten atoms. The optical permittivity is from r²SCAN in VASP.", "check_against_measurements": {"summary": "Barriers for holes were compared with 18 photoemission values from three groups, mostly of simple oxides on GaN. A change of insulator within one group's values was 0.63 eV off, against 1.03 eV for predicting no change, but among the metal oxides alone it was hardly better than predicting no change. Barriers for electrons failed the same check (1.6 eV off, no better than no change), and oxynitrides, the interface's own dipole and the other properties are unchecked.", "properties": {"barrier for holes": {"bar": "missed, with an error in a change of 0.63 eV, where 0.5 was allowed and predicting no change gives 1.03", "least_change_taken_as_resolved": "0.65 eV"}}, "failed": {"barrier for electrons": "an error in a change of 1.63 eV, against a bar of 0.50 and 1.60 for predicting no change"}}, "known_limit": "Against 12 measured cases on GaN and SiC, ten of this method's conduction edges were within about 0.8 eV, as often high as low. MgO's was about 3 eV too low, and that of an oxide of Al and Ti 1.5 eV too high. So a change in the barrier for electrons between insulators was no better than predicting none. Where our DFT code holds a lanthanide's 4f shell in the core, it uses pslibrary's PAW files with an added f projector. That projector was set by agreement with VASP, so a repeat in VASP isn't wholly independent.", "caveats": ["The learned potential treated Nd as La. DFT has Nd with its 4f shell in the core, so the edges leave out any 4f levels.", "By our own rule, a cell is partly crystallised if its cations' strongest Bragg peak is over half a perfect crystal's. Glassy ones have 0.15 to 0.4 of it, and some lie between.", "The hybrid's gaps of these glasses can miss those of real films by about 2 eV either way. Silica's is 9.9 eV against a measured 8.9 (Afanas'ev and Stesmans, 2000), and MgO's barriers on GaN are 2.3 eV for holes and 0.1 for electrons, against a measured 1.2 and 2.8 (Supardan and colleagues, 2019)."], "quench_ps": 14.1, "partly_crystallised": false, "density_g_cm3": 5.575, "optical_permittivity_zz": 3.922, "gap_ev": {"r2scan": 3.558, "hse06": 4.493, "dielectric_dependent_pbe0": 5.263, "dielectric_dependent_pbe0_with_vibrations": 4.956}, "cations": {"Ca": {"anions_around": 5.333, "median_bond_angstrom": 2.32}, "Nd": {"anions_around": 5.893, "median_bond_angstrom": 2.389}}, "largest_force_left_ev_angstrom": 0.013, "structure_from_learned_potential": {"lattice_angstrom": [[11.889, 0.0, 0.0], [0.0, 11.889, 0.0], [0.0, 0.0, 11.889]], "sites_fractional": [["Nd", 0.2019, 0.6976, 0.7055], ["Ca", 0.9077, 0.1336, 0.8036], ["O", 0.6668, 0.2777, 0.3995], ["Ca", 0.3586, 0.904, 0.8484], ["O", 0.5237, 0.3075, 0.141], ["O", 0.1305, 0.263, 0.9983], ["O", 0.4037, 0.5498, 0.1164], ["Nd", 0.7925, 0.3954, 0.7502], ["O", 0.9667, 0.2586, 0.2397], ["Nd", 0.475, 0.6136, 0.5235], ["O", 0.1979, 0.5283, 0.6058], ["O", 0.6184, 0.0635, 0.2247], ["Ca", 0.5088, 0.6761, 0.2219], ["Nd", 0.2491, 0.3731, 0.4707], ["O", 0.9016, 0.0575, 0.379], ["O", 0.7807, 0.8997, 0.5335], ["O", 0.597, 0.0574, 0.4869], ["O", 0.8912, 0.1428, 0.6039], ["O", 0.4921, 0.5347, 0.8264], ["Nd", 0.9961, 0.5439, 0.5438], ["Ca", 0.2807, 0.8435, 0.3656], ["O", 0.6099, 0.9727, 0.759], ["Nd", 0.809, 0.6436, 0.0227], ["O", 0.9209, 0.8164, 0.9891], ["Nd", 0.4475, 0.0898, 0.3245], ["O", 0.1987, 0.7663, 0.1758], ["Nd", 0.2554, 0.0816, 0.5752], ["O", 0.2286, 0.2819, 0.6842], ["O", 0.6597, 0.3077, 0.9206], ["Nd", 0.2293, 0.1749, 0.8518], ["Ca", 0.5349, 0.7121, 0.8176], ["Nd", 0.0472, 0.9014, 0.8587], ["Nd", 0.5135, 0.9071, 0.6021], ["Nd", 0.6207, 0.418, 0.274], ["O", 0.8406, 0.0984, 0.9777], ["O", 0.0852, 0.0744, 0.7347], ["O", 0.3654, 0.6785, 0.38], ["Nd", 0.8007, 0.7445, 0.6746], ["O", 0.8155, 0.4578, 0.3251], ["O", 0.2171, 0.5505, 0.8515], ["Nd", 0.2806, 0.6581, 0.0124], ["Nd", 0.544, 0.2584, 0.5413], ["Nd", 0.3416, 0.4344, 0.7509], ["O", 0.2236, 0.0051, 0.9338], ["O", 0.3806, 0.0641, 0.7341], ["O", 0.3247, 0.4017, 0.2995], ["Ca", 0.0399, 0.2589, 0.6415], ["O", 0.1371, 0.9632, 0.4453], ["O", 0.439, 0.4274, 0.5695], ["O", 0.5843, 0.0464, 0.9825], ["O", 0.3833, 0.7793, 0.6975], ["O", 0.8589, 0.9505, 0.7634], ["Nd", 0.068, 0.4359, 0.9251], ["Nd", 0.7438, 0.9306, 0.9157], ["Nd", 0.5441, 0.4456, 0.9926], ["O", 0.7119, 0.7378, 0.873], ["O", 0.8738, 0.565, 0.7271], ["O", 0.5892, 0.5827, 0.3725], ["O", 0.2014, 0.7869, 0.8773], ["O", 0.0652, 0.9976, 0.1496], ["Ca", 0.5486, 0.9147, 0.1173], ["Nd", 0.8597, 0.262, 0.4221], ["Nd", 0.9819, 0.4618, 0.2139], ["Nd", 0.54, 0.1622, 0.8367], ["Nd", 0.2542, 0.9581, 0.1129], ["O", 0.6637, 0.8068, 0.24], ["O", 0.038, 0.8022, 0.6844], ["O", 0.6071, 0.7205, 0.626], ["O", 0.8769, 0.6808, 0.4979], ["O", 0.1632, 0.491, 0.1026], ["O", 0.097, 0.4995, 0.3741], ["O", 0.6562, 0.5577, 0.1262], ["O", 0.954, 0.316, 0.8068], ["Nd", 0.7737, 0.6595, 0.3391], ["Ca", 0.2451, 0.5747, 0.2679], ["Ca", 0.6727, 0.1799, 0.0788], ["Nd", 0.3086, 0.3277, 0.1289], ["O", 0.4355, 0.7999, 0.9894], ["O", 0.3697, 0.2034, 0.4735], ["O", 0.3758, 0.9611, 0.4769], ["O", 0.2779, 0.1368, 0.2124], ["O", 0.6614, 0.2307, 0.6912], ["O", 0.4039, 0.9212, 0.2356], ["Ca", 0.0114, 0.8123, 0.1565], ["Ca", 0.7295, 0.0558, 0.6346], ["O", 0.3872, 0.3014, 0.903], ["Ca", 0.9868, 0.1602, 0.0752], ["Nd", 0.0904, 0.1103, 0.3162], ["Nd", 0.9705, 0.9642, 0.56], ["Nd", 0.7277, 0.9708, 0.3535], ["O", 0.1169, 0.2221, 0.4736], ["O", 0.9123, 0.482, 0.019], ["O", 0.9019, 0.3801, 0.5728], ["O", 0.9079, 0.6607, 0.199]]}, "structure_after_r2scan": {"lattice_angstrom": [[11.498, -0.005, -0.038], [-0.005, 11.835, 0.049], [-0.038, 0.049, 11.785]], "sites_fractional": [["Nd", 0.1946, 0.696, 0.6995], ["Ca", 0.894, 0.1328, 0.7994], ["O", 0.65, 0.2942, 0.3848], ["Ca", 0.3654, 0.9156, 0.8357], ["O", 0.5158, 0.3111, 0.122], ["O", 0.1367, 0.2565, 0.0065], ["O", 0.4167, 0.5638, 0.1339], ["Nd", 0.7957, 0.3927, 0.7555], ["O", 0.9603, 0.2553, 0.2377], ["Nd", 0.4567, 0.6093, 0.532], ["O", 0.2574, 0.5422, 0.5939], ["O", 0.6244, 0.0703, 0.2254], ["Ca", 0.4908, 0.7105, 0.2407], ["Nd", 0.2565, 0.375, 0.4748], ["O", 0.9031, 0.0508, 0.3722], ["O", 0.763, 0.8906, 0.537], ["O", 0.6024, 0.0606, 0.4832], ["O", 0.8806, 0.1332, 0.5938], ["O", 0.4455, 0.5703, 0.8715], ["Nd", 0.968, 0.5244, 0.5168], ["Ca", 0.2733, 0.8519, 0.3753], ["O", 0.5884, 0.9305, 0.7595], ["Nd", 0.8161, 0.6405, 0.0276], ["O", 0.92, 0.8201, 0.9891], ["Nd", 0.4519, 0.089, 0.3303], ["O", 0.2069, 0.7614, 0.1588], ["Nd", 0.2612, 0.0899, 0.5752], ["O", 0.221, 0.2972, 0.6831], ["O", 0.6611, 0.3378, 0.9076], ["Nd", 0.219, 0.1781, 0.8457], ["Ca", 0.5355, 0.7257, 0.8115], ["Nd", 0.0494, 0.9001, 0.8545], ["Nd", 0.5287, 0.8846, 0.583], ["Nd", 0.5505, 0.4279, 0.2778], ["O", 0.8423, 0.0912, 0.9758], ["O", 0.0829, 0.0707, 0.7245], ["O", 0.3566, 0.6892, 0.3838], ["Nd", 0.8055, 0.7352, 0.671], ["O", 0.8567, 0.4624, 0.361], ["O", 0.1977, 0.5505, 0.8397], ["Nd", 0.2957, 0.656, 0.9961], ["Nd", 0.5557, 0.2574, 0.5457], ["Nd", 0.3419, 0.4405, 0.7548], ["O", 0.2171, 0.0065, 0.9307], ["O", 0.3774, 0.0937, 0.746], ["O", 0.3535, 0.4002, 0.3045], ["Ca", 0.0319, 0.2525, 0.6344], ["O", 0.1363, 0.972, 0.4552], ["O", 0.4644, 0.422, 0.5931], ["O", 0.5901, 0.0562, 0.9786], ["O", 0.3771, 0.7803, 0.6754], ["O", 0.8526, 0.947, 0.7631], ["Nd", 0.0721, 0.428, 0.9277], ["Nd", 0.742, 0.9221, 0.9134], ["Nd", 0.5507, 0.4664, 0.0024], ["O", 0.7151, 0.7251, 0.8758], ["O", 0.8827, 0.5592, 0.7114], ["O", 0.5772, 0.5927, 0.3756], ["O", 0.2081, 0.7873, 0.867], ["O", 0.0758, 0.9895, 0.1599], ["Ca", 0.5565, 0.9246, 0.1162], ["Nd", 0.8448, 0.2593, 0.4128], ["Nd", 0.9884, 0.4555, 0.2133], ["Nd", 0.5332, 0.1846, 0.8494], ["Nd", 0.2639, 0.9482, 0.1086], ["O", 0.6758, 0.8104, 0.2379], ["O", 0.0276, 0.8042, 0.6806], ["O", 0.6058, 0.7024, 0.6277], ["O", 0.8704, 0.6809, 0.4873], ["O", 0.1727, 0.478, 0.1029], ["O", 0.1122, 0.4867, 0.373], ["O", 0.673, 0.5464, 0.1399], ["O", 0.9617, 0.3067, 0.81], ["Nd", 0.7657, 0.6436, 0.3281], ["Ca", 0.2537, 0.5729, 0.2616], ["Ca", 0.6796, 0.1879, 0.0852], ["Nd", 0.3048, 0.3146, 0.1212], ["O", 0.428, 0.821, 0.9955], ["O", 0.379, 0.2091, 0.4758], ["O", 0.3794, 0.9672, 0.4791], ["O", 0.2823, 0.1347, 0.214], ["O", 0.665, 0.217, 0.7059], ["O", 0.4134, 0.9145, 0.2429], ["Ca", 0.0147, 0.8091, 0.1576], ["Ca", 0.7187, 0.0443, 0.6417], ["O", 0.3746, 0.306, 0.9087], ["Ca", 0.9923, 0.1476, 0.0762], ["Nd", 0.0907, 0.1095, 0.3185], ["Nd", 0.9667, 0.9625, 0.5608], ["Nd", 0.7311, 0.9653, 0.354], ["O", 0.1246, 0.2248, 0.4717], ["O", 0.915, 0.4796, 0.0164], ["O", 0.88, 0.3623, 0.575], ["O", 0.9179, 0.6511, 0.1985]]}, "run_times": ["r²SCAN and HSE06 on the channel's crystal in our DFT code (4 atoms): 11 s on 16 vCPUs (Intel Xeon).", "melt, quench and vibrations of the glass with PET-MAD, 6 runs (94 atoms): 1,432 to 1,549 s each on 4 vCPUs (AMD EPYC).", "r²SCAN relaxation of the glass in our DFT code, 6 runs (94 atoms): 232 to 906 s each on 16 vCPUs (AMD EPYC, Intel Xeon).", "levels of the glass in our DFT code, once with HSE06 and twice with dielectric-dependent PBE0, 6 runs (94 atoms): 239 to 654 s each on 16 vCPUs (AMD EPYC, Intel Xeon).", "melt and quench of the insulator on the channel with PET-MAD, 10 runs (278 atoms): 855 to 1,534 s each on 16 vCPUs (AMD EPYC, Intel Xeon).", "r²SCAN relaxation of the stack in our DFT code, 10 runs (368 atoms): 511 to 2,092 s each on 16 vCPUs (AMD EPYC, Intel Xeon)."]}